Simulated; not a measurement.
{"formula": "Pd5Ga2", "space_group": "Pnma", "property": "optical response and colour of a metal", "method": {"name": "r²SCAN", "program": "dft", "known_error": "In our tests on 21 metals, its reflectance near 633 nm missed the measured one by 4 percentage points in the median, but by 19 to 28 in copper, TiN and AuAl₂, and in an earlier test by 38 in VN."}, "notes": ["The spectrum is that of independent particles, without local fields or spin–orbit coupling. The free electrons' damping isn't calculated, but taken as 0.1 eV. The transitions between bands are smeared by 0.1 eV, and their lifetimes, which would smooth peaks and dips, are left out.", "A reflectance is a flat surface's at normal incidence, and the colour is that of its mirror reflection in daylight. They and ε are means over polarisations. The film is free-standing and has that mean ε, and the sunlight is AM1.5G. The sphere is far smaller than the wavelength, and a value for a range is a mean over photon energy.", "The lowest plasmon is taken as the first energy at which ε₁ rises through zero with an ε₂ under 2, or under 5 if that zero is sharp."], "structure": {"cell": {"a": 5.459, "b": 4.078, "c": 18.442}, "sites": [["Pd", "4c", 0.0334, 0.25, 0.0874], ["Pd", "4c", 0.0356, 0.25, 0.3815], ["Pd", "4c", 0.1421, 0.25, 0.2332], ["Pd", "4c", 0.1627, 0.25, 0.8201], ["Pd", "4c", 0.1687, 0.25, 0.5307], ["Ga", "4c", 0.1653, 0.25, 0.6763], ["Ga", "4c", 0.2034, 0.25, 0.9561]], "relaxed_in": "r²SCAN", "starting_structure": "a measured one from the Crystallography Open Database"}, "values": {"unscreened_plasma_energy_of_free_electrons_eV": 3.05, "least_unscreened_plasma_energy_over_polarisations_eV": 2.74, "polarisation_of_plasmon_and_onset": "along c", "lowest_plasmon_eV": null, "interband_onset_eV": null, "reflectance_percent": {"450 nm": 57, "550 nm": 60, "633 nm": 61, "650 nm": 61}, "permittivity_at_633_nm": {"ε1": -5.9, "ε2": 23}, "interband_ε2": {"0.5 eV": 70, "0.75 eV": 71, "1 eV": 48, "1.25 eV": 36, "1.5 eV": 35, "2 eV": 22, "3 eV": 11, "5 eV": 6.2}, "plasmonic_quality_−ε1/ε2_at_633_nm": 0.26, "colour_CIELAB": {"L*": 82, "a*": 0, "b*": 3, "C*": 3}, "sunlight_absorbed_by_an_opaque_piece_percent": 37, "daylight_through_a_10_nm_film_percent": 22, "width_of_hyperbolic_range_eV": 0.0, "absorption_of_a_small_sphere_in_water_um2_per_um3": {"400 to 700 nm": 17, "700 to 1350 nm": 4.0}, "mean_interband_ε2_from_800_to_2500_nm": 51}, "ground_state": {"method": "r²SCAN", "program": "dft", "energy_above_hull_meV_per_atom": 1, "magnetic_order": "none"}, "notes_on_the_results": {"notes": ["The free electrons' plasma energy is 3.05 eV (2.7 along a, 3.2 along b and 3.2 along c). The plasmon is given for light polarised along c, where the crystal conducts best. That polarisation's ε₁ first rises through zero at 4.96 eV, but with an ε₂ of 5.9 that is too damped to count as a plasmon. That polarisation has no plasmon up to 24 eV.", "For light polarised along c, the ε₂ of the transitions between bands is already over 1 at 0.3 eV, the lowest energy that is looked at, so no onset is given.", "The absorption of a small sphere of it in water has no strong, clear peak between 0.5 and 5 eV, but rises to 69 μm² per μm³ by 5 eV. The sphere's plasmon needs ε₁ near −3.5 and a small ε₂.", "From 6.15 eV to 6.86 eV, ε₁ is negative for one polarisation and positive for another, and that is the widest of several such stretches. But to count as hyperbolic it has to be larger in size than ε₂ in both, and no such range is 0.05 eV wide. Within that stretch it comes nearest at 6.36 eV, where ε is 0.25 + 4.8i along a, −0.56 + 4.5i along b and 0.06 + 4.9i along c."]}, "run_times": {"this_property": ["r²SCAN single point with independent-particle optics (28 atoms, 144 k-points, 72-point k-mesh for the optics, 461 bands, k·p interpolation between the k-points): 3.8 min on 16 vCPUs (AMD EPYC)."]}}